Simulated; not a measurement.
{"formula": "Mg5Te4S", "space_group": "I-4m2", "property": "lattice thermal conductivity", "of": {"temperature_K": 300}, "method": {"name": "the phonons' Boltzmann equation with three-phonon, four-phonon and isotope scattering, and wave-like tunnelling between branches, on forces from r²SCAN+rVV10", "program": "The DFT code, phono3py 4.13 and FourPhonon 1.3, with our own scripts for the force constants", "known_error": "In our test of r²SCAN near 300 K on 44 crystals that are bonded in three dimensions, it lay typically 13% above single crystals' measured values and 50% above polycrystals', and one in ten was off by a factor of 2."}, "notes": ["Te and S are ordered here on sites with like surroundings, over which a real sample may mix them at random. The conductivity is the ordered model's. Scattering by disorder is left out, so the disordered alloy's may be several times lower, above all where it mixes unlike masses.", "The conductivity is a mean over directions, for the perfect lattice as it is at 0 K, whether or not that survives to this temperature.", "The force constants were fitted to the forces in 128 randomly displaced supercells, with Born charges found by perturbation theory with r²SCAN.", "The strongest bonds set the cubic forces' share, which says little of a loosely held atom.", "The carriers' medians are weighted by the heat that each mode carries, and that of the free path needn't be the product of the other two. These medians follow whichever modes still carry the heat, so more scattering can raise them.", "Branches are counted from the lowest at each wavevector.", "The phonons' mesh has 1,014 wavevectors, and a listed mode's share of the heat is that of all its equivalent wavevectors together. The modes nearest Γ also stand for the longer waves that the mesh misses, so their shares, and those of the lowest frequencies, depend on the mesh. The four-phonon rates are sampled at random, so the lifetime and share of a mode that is scattered mostly that way can be far off.", "Tunnelling between branches is in the conductivity, and is left out of the shares of the heat and of the medians.", "The grains' walls are taken to scatter every phonon. The values by axis within one grain have the bulk crystal's tunnelling.", "An element's sites are numbered in the order in which the structure lists them.", "Wavevectors q are in the reciprocal axes of the conventional cell.", "The values leave out spin–orbit coupling.", "The remaining notes are on the crystal's structure and ground state.", "The gap in r²SCAN+rVV10 is typically 20 to 30% too narrow, by our tests.", "With spin–orbit coupling a gap in r²SCAN+rVV10 is usually too narrow, so it needn't be nearer the real one than the gap without."], "values": {"conductivity_W_per_m_K": 7.6, "conductivity_by_axis_W_per_m_K": {"a": 8.6, "b": 8.6, "c": 5.6}, "isotopically_pure_conductivity_W_per_m_K": 7.9, "conductivity_in_100_nm_grains_W_per_m_K": 3.8, "conductivity_by_axis_within_one_100_nm_grain_W_per_m_K": {"a": 4.7, "b": 4.7, "c": 2.1}, "frequency_below_which_heat_is_carried_in_100_nm_grains_cm-1": {"50%": 51, "90%": 107}, "percent_of_heat_by_the_lowest_three_branches_in_100_nm_grains": 38, "lattice_thermal_diffusivity_mm2_per_s": 6.1, "isochoric_heat_capacity_MJ_per_m3_K": 1.25, "heat_carriers": {"median_free_path_nm": 86, "median_speed_km_per_s": 1.9, "median_lifetime_ps": 44, "percent_of_heat_capacity_that_carries_half_the_heat": 1.5}, "frequency_below_which_heat_is_carried_cm-1": {"50%": 36, "90%": 78}, "percent_of_heat_by_frequency_cm-1": {"0 to 20": 23, "20 to 40": 33, "40 to 60": 22, "60 to 80": 12, "80 to 100": 3, "100 to 120": 2, "over 120": 4}, "percent_of_heat_by_branch": {"1": 19, "2": 23, "3": 18, "4": 7, "5": 6, "6": 4, "7 to 30": 23}, "modes_that_carry_the_most_heat": [{"branch": 2, "at": "q = (1/13, 0, 0)", "equivalent_wavevectors": 4, "frequency_cm-1": 14, "speed_km_per_s": 2.5, "lifetime_ps": 430, "percent_of_heat": 3.9}, {"branch": 3, "at": "q = (1/13, 0, 0)", "equivalent_wavevectors": 4, "frequency_cm-1": 24, "speed_km_per_s": 4.1, "lifetime_ps": 150, "percent_of_heat": 3.9}, {"branch": 3, "at": "q = (1/13, 0, 1/3)", "equivalent_wavevectors": 8, "frequency_cm-1": 30, "speed_km_per_s": 4.1, "lifetime_ps": 95, "percent_of_heat": 3.7}, {"branch": 1, "at": "q = (0, 0, 1/3)", "equivalent_wavevectors": 2, "frequency_cm-1": 8, "speed_km_per_s": 2.3, "lifetime_ps": 1300, "percent_of_heat": 2.6}, {"branch": 2, "at": "q = (0, 0, 1/3)", "equivalent_wavevectors": 2, "frequency_cm-1": 8, "speed_km_per_s": 2.3, "lifetime_ps": 1300, "percent_of_heat": 2.6}, {"branch": 2, "at": "q = (1/13, 0, 1/3)", "equivalent_wavevectors": 8, "frequency_cm-1": 12, "speed_km_per_s": 1.8, "lifetime_ps": 270, "percent_of_heat": 2.1}, {"branch": 1, "at": "q = (1/13, 0, 1/3)", "equivalent_wavevectors": 8, "frequency_cm-1": 12, "speed_km_per_s": 2.0, "lifetime_ps": 220, "percent_of_heat": 2.1}, {"branch": 2, "at": "q = (1/13, 1/13, 1/3)", "equivalent_wavevectors": 8, "frequency_cm-1": 22, "speed_km_per_s": 2.4, "lifetime_ps": 130, "percent_of_heat": 1.5}], "heat_capacity_weighted_anharmonic_linewidth_percent_of_frequency": 0.92, "cubic_forces_at_classical_thermal_displacements_percent_of_harmonic": 22, "four_phonon_percent_of_heat_carrying_phonons_scattering": 16, "tunnelling_percent_of_conductivity": 1}, "structure": {"cell": {"a": 4.467, "c": 30.93}, "sites": [["Mg", "2a", 0, 0, 0], ["Mg", "4e", 0, 0, 0.2126], ["Mg", "4e", 0, 0, 0.3932], ["Te", "4f", 0, 0.5, 0.0534], ["Te", "4f", 0, 0.5, 0.6599], ["S", "2c", 0, 0.5, 0.25]], "relaxed_in": "r²SCAN+rVV10", "starting_structure": "a calculated one, made by putting other elements into a structure from the Materials Project or the Crystallography Open Database and relaxing it with the learned potential PET-OMat"}, "ground_state": {"method": "r²SCAN+rVV10", "program": "dft", "energy_above_hull_meV_per_atom": 38, "magnetic_order": "none"}, "notes_on_the_results": {"notes": ["The conductivity would be 21% higher without four-phonon scattering, and 2% lower in the relaxation-time approximation.", "Our own correction for the longest sound waves, which phono3py's mesh samples poorly, gives 10% of the conductivity.", "By the fitted force constants, the lowest optical mode at Γ is 41 cm⁻¹, moving the atoms mostly perpendicular to c, with 77% of its kinetic energy on Te (44% on Te1 and 33% on Te2) and 18% on Mg; and the lowest mode of the waves that double the cell, at the zone-boundary point q = (0, 0, 1), is 24 cm⁻¹, moving the atoms mostly perpendicular to c, with 78% of its kinetic energy on Te (46% on Te2 and 32% on Te1) and 18% on Mg. Under 40 cm⁻¹ the fit can be off by tens of cm⁻¹, and can hide a weak instability.", "A separate calculation of its harmonic spectrum, by frozen waves, found no imaginary mode at its own wavevectors."]}, "run_times": {"this_property": ["Drawing of randomly displaced supercells: 1 s on 4 vCPUs (Intel Xeon).", "r²SCAN+rVV10 single point, 47 runs: from 6 s (50 atoms, 3 k-points) to 46 s (50 atoms, 18 k-points) on 16 vCPUs, summing to 8.8 min.", "r²SCAN+rVV10 single point, 84 runs: from 10 s (40 atoms, 4 k-points) to 1.8 min (50 atoms, 4 k-points) on 4 vCPUs, summing to 35 min.", "r²SCAN+rVV10 single point (40 atoms, 8 k-points): 3 s on one H100 GPU.", "r²SCAN DFPT permittivity and Born charges with their ground state (10 atoms, 49 k-points, further k-points of its own for the field's response): 19 s on 16 vCPUs (AMD EPYC).", "phono3py and FourPhonon, phonon Boltzmann transport with three-phonon scattering and randomly sampled four-phonon processes, after a fit of force constants to given forces (10 atoms, 1,014 three-phonon q-points): 5.2 min on 16 vCPUs (Intel Xeon).", "Together these used 6.1 vCPU-hours and 3 s of an H100."]}}